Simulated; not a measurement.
{"formula": "Co2(TeO3)Cl2", "space_group": "P2_1/m", "property": "relaxed structure and formation energy", "method": {"name": "r²SCAN+U+rVV10 (U = 2.3 eV on Co)", "program": "dft", "known_error": "On oxides and halides with a U in our tests, it missed measured formation enthalpies by 0.03 eV per atom and volumes by 2% on average. Its competing phases and elements may have used any of our builds. Put on one zero, their energies agreed within 0.13 meV per atom in nine of ten, but about one magnetic run in fifty ended in another state."}, "notes": ["The values with spin–orbit coupling rest on a further run, with no atom moved and the spins started along c. All the others leave it out.", "The hull is built from a list of measured and predicted phases of these elements, in the same method. Most of those were relaxed by a learned potential and then loosely by DFT, which in a few left the potential's cell as it was.", "The energies of the metals with a U, and of O₂, F₂ and Cl₂, each have a shift that is fitted to measured formation enthalpies.", "A label such as Co1 counts that element's sites, in the structure's order.", "The formation energy is relative to Co's fitted energy, trigonal Te, Cl₂'s fitted energy and O₂'s fitted energy.", "Our list of phases has no other structure of this formula, so none was compared.", "Its gap is called direct or indirect in the zone of the magnetic cell, which is twice as large as the crystal's primitive cell and folds its bands.", "In our tests on oxides, the gap in r²SCAN with a U missed measured ones by 0.5 eV on average, and was about as often too wide as too narrow.", "r²SCAN+U+rVV10 can choose the wrong magnetic order, or give one to a crystal that really has none."], "caution": "Some of these results are doubtful; see the notes after them.", "values": {"formation_energy_eV_per_atom": -1.181, "energy_above_hull_meV_per_atom": 0, "band_gap_eV": 3.07, "gap_is_direct": false, "least_direct_gap_eV": 3.1, "density_g_per_cm3": 4.59, "volume_Å3_per_atom": 16.46, "magnetic_order": "antiferromagnetic", "kind_of_order_is_decided_in_this_method": true, "net_moment_μB_per_formula_unit": 0.0, "formation_energy_with_spin_orbit_eV_per_atom": -1.174, "band_gap_with_spin_orbit_eV": 3.06, "dimensions_of_bonding": 2, "is_polar": false, "nearest_neighbours_Å": {"Te–O": 1.88, "Co–O": 1.99, "Co–Cl": 2.34}, "neighbours": {"Co1": "4 O (2 at 2.04 and 2 at 2.10 Å) and 2 Cl at 2.49 Å [CoO₄Cl₂ octahedron, angles 79 to 101°]", "Co2": "3 O (2 at 1.99 and 1 at 2.24 Å, the nearest two 157° apart) and 3 Cl (1 at 2.34, 1 at 2.49 and 1 at 2.58 Å) [CoO₃Cl₃ octahedron, uneven bonds, angles 75 to 107°]", "Te": "3 O (2 at 1.88 and 1 at 1.95 Å) [TeO₃ trigonal pyramid]", "Cl1": "1 Co at 2.34 Å", "Cl2": "4 Co (3 at 2.49 and 1 at 2.58 Å)", "O1": "1 Te at 1.95 Å and 3 Co (2 at 2.10 and 1 at 2.24 Å)", "O2": "1 Te at 1.88 Å and 2 Co at 1.99 and 2.04 Å"}, "shortest_distances_of_other_pairs_Å": {"Co–Co": 2.92}, "lowest_mixture_of_other_formulas": [{"formula": "Co5Te4O11Cl4", "space_group": "P-1", "share_of_atoms": 0.474, "formation_energy_eV_per_atom": -1.2, "structure_is_from": "the Materials Project"}, {"formula": "Co6(TeO6)(TeO3)2Cl2", "space_group": "P4_2/mbc", "share_of_atoms": 0.303, "formation_energy_eV_per_atom": -1.251}, {"formula": "CoCl2", "space_group": "R-3m", "share_of_atoms": 0.217, "formation_energy_eV_per_atom": -1.06, "structure_is_from": "the Materials Project"}, {"formula": "Te", "share_of_atoms": 0.007}], "energy_above_that_mixture_meV_per_atom": -4}, "structure": {"cell": {"a": 5.077, "b": 6.697, "c": 8.075, "beta": 106.44}, "sites": [["Co", "2a", 0, 0, 0], ["Co", "2e", 0.2557, 0.25, 0.7932], ["Te", "2e", 0.6023, 0.25, 0.2555], ["Cl", "2e", 0.1594, 0.25, 0.4924], ["Cl", "2e", 0.7441, 0.25, 0.7868], ["O", "2e", 0.2575, 0.25, 0.0705], ["O", "4f", 0.2442, 0.5408, 0.8409]], "relaxed_in": "r²SCAN+U+rVV10 (U = 2.3 eV on Co)", "before_relaxation": {"source": "a calculated one from the Materials Project", "space_group": "P2_1/m", "cell": {"a": 5.06, "b": 6.743, "c": 8.529, "beta": 105.28}, "sites": [["Co", "2a", 0, 0, 0], ["Co", "2e", 0.2332, 0.25, 0.7751], ["Te", "2e", 0.5932, 0.25, 0.2459], ["Cl", "2e", 0.1608, 0.25, 0.497], ["Cl", "2e", 0.7456, 0.25, 0.7998], ["O", "2e", 0.251, 0.25, 0.0724], ["O", "4f", 0.2388, 0.5378, 0.8386]]}}, "notes_on_the_results": {"notes": ["DFT reaches this structure both by itself and after a learned potential has taken the relaxation's first steps. No distortion of lower symmetry was looked for, except any that an order of spins or orbitals brings, so the crystal may be unstable against one.", "Through its 2 Cl and 4 O, Co1 shares faces with 2 Co, edges with 2 Co, and corners with 2 Co (Co–Cl–Co 108°) and 4 Te. Through its 3 Cl and 3 O, Co2 shares faces with 2 Co, and corners with 4 Co (Co–Cl–Co 108 to 178°) and 3 Te. Through its 3 O, Te shares corners with 7 Co.", "The strongest bonds, judged by their lengths, form layers, and the shortest contact between those is Te–Cl at 2.93 Å.", "Occupations of the d shells' natural orbitals, out of 1 for each spin, with U = 2.3 eV on Co: Co1, majority 1.00 × 3, 0.99 × 2 and minority 0.99 × 2, 0.14, 0.10, 0.04; Co2, majority 1.00 × 3, 0.99 × 2 and minority 0.99 × 2, 0.16, 0.10, 0.06.", "The electrons with a U may settle in several states, and this is the lowest that a search found in this cell."]}, "run_times": {"relaxation_and_ground_state": ["r²SCAN+U+rVV10 single point, 10 runs (16 atoms): from 12 s (36 k-points, light settings) to 40 s (36 k-points, spin-polarised) on 4 vCPUs (AMD EPYC), summing to 4.4 min.", "r²SCAN+U+rVV10 single point, 16 runs (spin-polarised, light settings): from 10 s (16 atoms, 48 k-points) to 22 s (32 atoms, 18 k-points) on 16 vCPUs (AMD EPYC), summing to 4.2 min.", "r²SCAN+U+rVV10 search for the lowest filling of the orbitals, 2 runs (16 atoms, 12 k-points, spin-polarised, light settings): 4.8 to 5.4 min each on 4 vCPUs (AMD EPYC).", "r²SCAN+U+rVV10 search for the lowest filling of the orbitals (32 atoms, 8 k-points, spin-polarised, light settings): 36 s on 16 vCPUs (AMD EPYC).", "r²SCAN+U+rVV10 relaxation, 5 runs (spin-polarised): from 10 s (16 atoms, 24 k-points, 2 steps) to 2.2 min (32 atoms, 72 k-points, 5 steps) on 16 vCPUs (AMD EPYC), summing to 3.5 min.", "r²SCAN+U+rVV10 single point with band energies, 4 runs (32 atoms, spin-polarised): from 26 s (18 k-points, bands at 13 k-points) to 1.8 min (72 k-points, bands at 102 k-points) on 16 vCPUs (AMD EPYC), summing to 4.8 min.", "r²SCAN+U+rVV10+SOC single point with band energies (32 atoms, 18 k-points, bands at 13 k-points): 9.8 min on 16 vCPUs (AMD EPYC).", "Together these used 7.1 vCPU-hours."]}}